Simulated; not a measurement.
{"formula": "Er(IO3)3", "space_group": "P2_1/c", "property": "band gap", "method": {"name": "HSE06, without phonons or spin–orbit coupling, but for the values that name the coupling", "program": "our DFT code", "known_error": "In our tests on crystals other than halides to which it gave 4 to 6 eV, HSE06 missed 14 measured band gaps by 0.4 eV on average, nearly always too narrow, and 28 edges of absorption by as much, either way."}, "notes": ["Real 4f levels can lie within the gap, and absorb light below it.", "Coordinates of k are in the reciprocal axes of the conventional cell.", "The remaining notes are on the crystal's structure and ground state.", "Er is calculated as trivalent, with its 4f electrons held in the core, so their moment and levels are left out. Its PAW file is pslibrary's, regenerated with an added f projector that was set by agreement with VASP.", "The ground state's values with spin–orbit coupling are our DFT code's without it, plus the changes that VASP finds in r²SCAN, since our DFT code can't add it with our PAW files that hold 4f electrons in the core."], "values": {"band_gap_eV": 5.14, "gap_type": "indirect, but nearly direct", "valence_top_at": "Γ", "conduction_bottom_at": "zone-boundary point k = (0.5, 0, 0)", "least_direct_gap_eV": 5.16, "least_direct_gap_at": "Γ", "band_gap_with_spin_orbit_eV": 5.06, "least_direct_gap_with_spin_orbit_eV": 5.06}, "structure": {"cell": {"a": 8.684, "b": 6.087, "c": 16.434, "beta": 114.73}, "sites": [["Er", "4e", 0.1486, 0.2203, 0.1072], ["I", "4e", 0.0757, 0.197, 0.358], ["I", "4e", 0.3523, 0.6511, 0.5198], ["I", "4e", 0.4173, 0.5933, 0.8014], ["O", "4e", 0.061, 0.0421, 0.6852], ["O", "4e", 0.0914, 0.5955, 0.6691], ["O", "4e", 0.1237, 0.144, 0.4738], ["O", "4e", 0.123, 0.6482, 0.4828], ["O", "4e", 0.3439, 0.179, 0.2569], ["O", "4e", 0.3441, 0.5802, 0.8898], ["O", "4e", 0.349, 0.0571, 0.9382], ["O", "4e", 0.3618, 0.0125, 0.637], ["O", "4e", 0.3822, 0.0274, 0.1146]], "relaxed_in": "r²SCAN", "starting_structure": "a calculated one from the Materials Project"}, "ground_state": {"method": "r²SCAN", "program": "our DFT code", "energy_above_hull_meV_per_atom": 0, "band_gap_eV": 4.14, "band_gap_with_spin_orbit_eV": 4.06, "magnetic_order_without_4f_moments": "none"}, "notes_on_the_results": {"notes": ["The gap with spin–orbit coupling is HSE06's, less the 0.08 eV that the coupling takes from the gap in VASP's r²SCAN on this structure. That is only an estimate. The least direct gap with it is estimated in the same way. The coupling can't be added in our DFT code, since our PAW files with 4f electrons in the core are only scalar-relativistic."]}, "run_times": {"this_property": ["Our DFT code, HSE06 single point with band energies (52 atoms, 9 k-points, bands at 11 k-points): 13 min on 32 vCPUs (AMD EPYC)."]}}